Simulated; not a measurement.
{"formula": "ScCrO2Br2", "space_group": "Pmm2", "property": "Bader charges", "method": {"name": "r²SCAN+U+rVV10 (U = 1 eV on Cr), with Bader's analysis of the density", "program": "our DFT code", "known_error": "In our tests on over 100 crystals, our DFT code's and VASP's mean charges of an element differed by 0.01 e in the median, and by about 0.3 e at most, in perchlorates, where our DFT code's match a calculation with all the electrons."}, "notes": ["Sites are numbered by element in the order of the structure's list, and are given only where an element's atoms differ by 0.05 e or more.", "A Bader charge is not an oxidation state: in a salt it's usually smaller, and in an alloy it also counts how the atoms share the space.", "Our own script averages the atoms' charges, and gives any maximum of the density on a bond between two like atoms of a non-metal or metalloid to those atoms.", "The remaining notes are on the crystal's structure and ground state.", "In our tests on oxides, the gap in r²SCAN with a U missed measured ones by 0.5 eV on average, and was about as often too wide as too narrow.", "r²SCAN+U+rVV10 can choose the wrong magnetic order, or give one to a crystal that really has none."], "caution": "The crystal's structure or ground state is in some doubt; see the notes after the results.", "values": {"mean_charges_e": {"Sc": 2.03, "Cr": 1.74, "O": -1.31, "Br": -0.58}, "charges_of_unlike_sites_e": {"Br1": -0.49, "Br2": -0.67}, "mean_basin_volumes_Å3": {"Sc": 8.9, "Cr": 8.9, "O": 13.1, "Br": 34.2}}, "structure": {"cell": {"a": 3.42, "b": 3.917, "c": 8.402}, "sites": [["Sc", "1a", 0, 0, 0], ["Cr", "1d", 0.5, 0.5, 0.2065], ["O", "1b", 0, 0.5, 0.0674], ["O", "1c", 0.5, 0, 0.1507], ["Br", "1b", 0, 0.5, 0.4215], ["Br", "1c", 0.5, 0, 0.7613]], "relaxed_in": "r²SCAN+U+rVV10 (U = 1 eV on Cr)", "starting_structure": "a calculated one from the Open Quantum Materials Database"}, "ground_state": {"method": "r²SCAN+U+rVV10", "program": "our DFT code", "energy_above_hull_meV_per_atom": 58, "magnetic_order": "ferromagnetic", "kind_of_order_is_decided_in_this_method": false}, "notes_on_the_results": {"notes": ["The remaining notes are on the crystal's structure and ground state.", "The magnetic order is undecided, since the lowest states are too close to rank with confidence.", "The gap depends on the order: in r²SCAN+U+rVV10 and on the same k-points, another state, with opposed spins and no net moment, has a gap that is 0.07 eV wider."]}, "run_times": {"this_property": ["Our DFT code, r²SCAN+U+rVV10 single point with Bader charges (6 atoms, 360 k-points, spin-polarised): 78 s on 4 vCPUs (Intel Xeon)."]}}